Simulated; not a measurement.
{"material": "amorphous SiO₂/largely crystalline HfO₂ with an oxide layer of 75% Li and 25% Ta", "family": "dipole layers between amorphous silica and largely crystalline hafnia", "design": {"dopant": "Ta", "codopant": "Li", "share": 75}, "added_cations_1e14_per_cm2": {"Li": 5.44, "Ta": 1.81}, "method": "Learned potentials made this structure. NEP89 quenched the two films, and PET-MAD relaxed them, and then, with every mass set to 25 u, melted the middle of the stack at 5000 K, held it at 3200 K for 4.5 ps, cooled it to 1400 K in 9 ps and then to 100 K, and relaxed it. r²SCAN at 500 eV (PAW, Γ point, dipole correction) then relaxed it for up to 12 steps, towards 0.12 eV/Å. Atoms tagged 0 stayed where the potentials put them, and those tagged 2 moved as one body. The undoped stacks' and crystalline oxides' values were calculated beforehand in the DFT code, with the same PAW files. A threshold shift is the vacuum step of a blank, which is the same stack with a layer of HfO₂, less this stack's.", "check_against_measurements": "This method missed its check: for six elements, differences between mean shifts were 0.32 V off, where 0.25 was allowed and predicting no change gives 0.44. That supports a large change's direction, and not its size. The other quantities are unchecked. No measured shift was compared for Li.", "limits": "There is no silicon channel, gate metal or fixed charge, and the layer was put at the interface by hand. The potentials have no explicit long-range electrostatics. PET-MAD's energies favour large dipoles more than r²SCAN's do, so it probably exaggerates differences between layers. The slab's free faces can set its gap. The melt's height is fixed by an assumed volume for each oxide, which the added thickness mostly repeats.", "note": "This is one small glass. Its step scatters from glass to glass by 0.6 to 1.2 V, depending on the layer, so only the mean of many is a prediction. A state's shares are as the DFT code divides it among the atoms, and another division would give other shares.", "zero_of_the_shifts": "The blank only adds HfO₂ to HfO₂, which should shift nothing, yet its vacuum step lies 0.26 ± 0.05 V from that of the stack with no layer, for an unknown cause. So the zero of these shifts is unsure by about that much, and those from the blank were mostly more negative than the measured ones.", "threshold_shift_of_all_cells_V": {"mean": -0.899, "standard_error": 0.077, "cells": 127, "mean_from_the_stack_with_no_layer": -0.644}, "r2SCAN": {"vacuum_step_hafnia_less_silica_eV": 0.998, "slab_gap_eV": 3.264, "highest_filled_state_shares": {"O": 0.95, "Si": 0.0, "Hf": 0.05, "Li": 0.0, "Ta": 0.0}, "lowest_empty_state_shares": {"O": 0.7, "Si": 0.25, "Hf": 0.0, "Li": 0.05, "Ta": 0.0}, "threshold_shift_V": -2.904, "largest_force_left_eV_per_angstrom": 0.051, "dopants": {"Li": {"effective_coordination_number": 2.88, "oxygen_bond_angstrom": 1.923, "share_of_its_oxygens_on_Si": 0.61, "share_of_its_oxygens_on_Hf": 0.61}, "Ta": {"effective_coordination_number": 3.85, "oxygen_bond_angstrom": 1.847, "share_of_its_oxygens_on_Si": 0.38, "share_of_its_oxygens_on_Hf": 0.5}}, "Si_O_Si_bridges": 43, "oxygens_on_one_Si": 11, "O_O_bonds": 0}, "structure_from_the_learned_potentials": {"cell_angstrom": [10.5, 10.5, 28.0], "elements": "O O O O O Si O Si O O O O Si O Si O Si O Si O O O O Si O Si Si Si O Si O O O Si O Si Si O Si Si O O Si O O Si O Si O O O O O O O Si Si O O O O Si O O O O O O Si O O Si O Hf O O O O Hf Hf O O Hf O O Hf O O Hf O Hf O O O O O Hf O Hf O O O O O O O Hf O O O Hf Hf Hf O O Hf O Hf Hf O O O Hf Hf Hf O O O O O O Hf Hf Hf O O Hf O O O O O O Hf Li Li O O O O O O O Ta Li Li Ta Li O Li", "tags": "0001011101010110011000000001011011100000001011011100110001011111101111011222212112112211212122221211222212212112211212122211112221121112111112121111111111111111", "positions_angstrom": [[1.98, 3.914, 7.904], [7.871, 2.614, 8.021], [5.545, 5.747, 6.526], [4.769, 7.831, 10.211], [4.013, 0.08, 5.945], [1.286, 1.528, 11.829], [5.476, 5.49, 10.554], [1.944, 4.435, 11.21], [9.98, 6.447, 5.144], [8.576, 0.81, 14.444], [4.756, 4.007, 8.293], [2.817, 1.061, 12.352], [0.583, 4.335, 8.633], [6.716, 9.577, 10.064], [3.542, 10.096, 11.989], [0.914, 9.46, 8.883], [7.845, 2.907, 6.406], [1.279, 3.136, 11.966], [2.028, 0.006, 9.446], [8.814, 4.104, 5.885], [8.344, 1.584, 5.571], [6.611, 7.559, 8.203], [1.002, 4.284, 5.49], [5.262, 9.753, 6.562], [1.362, 9.98, 6.369], [8.335, 0.04, 6.093], [10.143, 5.045, 5.984], [9.244, 10.489, 13.259], [5.351, 8.254, 5.938], [3.318, 5.551, 13.543], [10.485, 0.866, 12.535], [2.798, 0.661, 8.197], [7.768, 3.641, 14.84], [6.636, 9.359, 11.718], [2.328, 3.058, 15.596], [9.176, 7.733, 5.782], [5.084, 4.227, 6.724], [10.095, 8.07, 7.079], [2.203, 3.553, 6.316], [0.196, 9.522, 7.434], [6.27, 3.27, 6.156], [4.989, 9.603, 8.148], [3.98, 3.3, 15.565], [9.394, 0.018, 7.348], [8.191, 2.282, 10.54], [4.831, 4.145, 9.916], [2.123, 1.965, 6.01], [5.282, 6.828, 11.436], [8.01, 9.972, 12.283], [5.751, 2.978, 10.569], [6.756, 10.362, 6.433], [8.835, 9.25, 5.164], [2.794, 9.08, 12.984], [6.559, 7.737, 11.969], [10.26, 2.956, 8.806], [2.582, 0.539, 6.598], [6.294, 7.138, 6.655], [3.1, 9.832, 10.45], [7.734, 7.048, 5.974], [4.444, 6.517, 12.788], [8.49, 4.774, 9.589], [7.065, 2.95, 11.598], [7.573, 4.351, 12.223], [2.148, 5.509, 12.369], [1.236, 1.134, 10.274], [10.331, 5.324, 7.586], [3.325, 3.977, 10.504], [0.93, 5.027, 10.069], [8.711, 3.269, 9.286], [3.842, 4.028, 13.757], [3.7, 4.014, 5.907], [5.746, 8.581, 9.15], [8.782, 9.895, 19.262], [1.83, 7.239, 21.329], [5.327, 0.556, 22.856], [0.079, 0.869, 21.03], [5.326, 3.363, 22.794], [0.156, 5.209, 16.7], [8.83, 1.989, 21.324], [7.083, 8.773, 18.626], [1.673, 0.482, 15.158], [1.827, 0.556, 22.851], [3.667, 3.541, 18.791], [8.432, 6.106, 15.049], [5.331, 8.616, 22.802], [5.33, 7.24, 21.333], [6.847, 7.048, 17.139], [5.466, 9.878, 18.648], [3.58, 9.905, 22.428], [1.824, 7.814, 19.083], [0.081, 9.907, 22.426], [4.955, 4.636, 16.014], [3.579, 0.87, 21.036], [8.83, 5.804, 22.854], [5.325, 5.802, 22.856], [7.083, 8.648, 20.851], [1.878, 1.454, 17.095], [0.079, 6.122, 21.034], [8.945, 0.713, 17.721], [5.279, 7.395, 19.209], [1.828, 5.803, 22.849], [3.579, 6.123, 21.034], [1.826, 3.363, 22.789], [7.079, 6.124, 21.041], [7.815, 9.723, 17.0], [3.573, 3.393, 20.839], [0.077, 4.652, 22.418], [8.206, 4.558, 17.498], [0.079, 8.643, 20.848], [10.483, 7.611, 17.119], [9.518, 3.714, 16.089], [3.575, 4.653, 22.42], [5.328, 1.988, 21.327], [8.623, 2.104, 19.191], [5.177, 10.039, 12.162], [7.08, 9.906, 22.432], [5.346, 2.183, 19.238], [1.828, 1.988, 21.32], [8.82, 6.481, 17.126], [1.832, 8.614, 22.798], [8.828, 3.364, 22.792], [0.074, 3.394, 20.835], [1.83, 6.524, 16.739], [5.036, 6.14, 17.543], [10.49, 8.752, 18.779], [0.372, 10.443, 17.796], [7.077, 3.397, 20.841], [7.079, 0.874, 21.042], [8.831, 8.615, 22.806], [3.002, 5.239, 17.908], [7.337, 2.017, 16.928], [7.077, 4.654, 22.425], [7.018, 3.214, 18.687], [3.704, 8.867, 18.689], [1.756, 8.241, 15.592], [8.834, 0.557, 22.853], [6.94, 1.901, 14.896], [2.027, 2.334, 18.966], [5.522, 4.661, 18.785], [6.609, 1.993, 12.788], [10.315, 2.094, 16.734], [3.588, 8.646, 20.846], [3.965, 2.474, 17.116], [8.83, 7.242, 21.334], [4.567, 2.382, 13.047], [7.266, 0.962, 9.312], [4.95, 2.102, 14.89], [9.631, 6.288, 12.29], [3.046, 10.452, 17.727], [10.103, 9.218, 13.787], [10.209, 4.071, 14.137], [2.59, 5.965, 14.906], [8.804, 7.323, 19.051], [8.862, 5.176, 13.44], [9.462, 5.983, 10.498], [6.711, 5.055, 15.446], [1.433, 9.412, 14.332], [1.532, 3.721, 14.11], [3.695, 7.586, 17.105], [4.827, 0.916, 17.884]]}, "structure_after_r2SCAN": {"cell_angstrom": [10.5, 10.5, 28.0], "elements": "O O O O O Si O Si O O O O Si O Si O Si O Si O O O O Si O Si Si Si O Si O O O Si O Si Si O Si Si O O Si O O Si O Si O O O O O O O Si Si O O O O Si O O O O O O Si O O Si O Hf O O O O Hf Hf O O Hf O O Hf O O Hf O Hf O O O O O Hf O Hf O O O O O O O Hf O O O Hf Hf Hf O O Hf O Hf Hf O O O Hf Hf Hf O O O O O O Hf Hf Hf O O Hf O O O O O O Hf Li Li O O O O O O O Ta Li Li Ta Li O Li", "tags": "0001011101010110011000000001011011100000001011011100110001011111101111011222212112112211212122221211222212212112211212122211112221121112111112121111111111111111", "positions_angstrom": [[1.98, 3.914, 7.904], [7.871, 2.614, 8.021], [5.545, 5.747, 6.526], [4.77, 7.814, 10.195], [4.013, 0.08, 5.945], [1.318, 1.504, 11.841], [5.466, 5.477, 10.524], [1.958, 4.415, 11.208], [9.98, 6.447, 5.144], [8.592, 0.748, 14.413], [4.756, 4.007, 8.293], [2.861, 1.039, 12.321], [0.583, 4.335, 8.633], [6.742, 9.553, 10.051], [3.565, 10.062, 11.976], [0.914, 9.46, 8.883], [7.845, 2.907, 6.406], [1.294, 3.114, 11.953], [2.04, -0.001, 9.456], [8.814, 4.104, 5.885], [8.344, 1.584, 5.571], [6.611, 7.559, 8.203], [1.002, 4.284, 5.49], [5.262, 9.753, 6.562], [1.362, 9.98, 6.369], [8.335, 0.04, 6.093], [10.143, 5.045, 5.984], [9.288, 10.42, 13.253], [5.351, 8.254, 5.938], [3.34, 5.537, 13.525], [10.523, 0.813, 12.529], [2.798, 0.661, 8.197], [7.837, 3.567, 14.774], [6.668, 9.323, 11.714], [2.353, 2.983, 15.52], [9.176, 7.733, 5.782], [5.084, 4.227, 6.724], [10.095, 8.07, 7.079], [2.203, 3.553, 6.316], [0.196, 9.522, 7.434], [6.27, 3.27, 6.156], [4.989, 9.603, 8.148], [4.004, 3.22, 15.499], [9.394, 0.018, 7.348], [8.217, 2.28, 10.523], [4.828, 4.121, 9.918], [2.123, 1.965, 6.01], [5.293, 6.807, 11.422], [8.061, 9.92, 12.243], [5.766, 2.956, 10.532], [6.756, 10.362, 6.433], [8.835, 9.25, 5.164], [2.813, 9.027, 12.933], [6.595, 7.696, 11.917], [10.26, 2.956, 8.806], [2.582, 0.539, 6.598], [6.294, 7.138, 6.655], [3.129, 9.817, 10.423], [7.734, 7.048, 5.974], [4.475, 6.506, 12.774], [8.503, 4.788, 9.541], [7.062, 2.913, 11.575], [7.559, 4.318, 12.178], [2.184, 5.525, 12.321], [1.25, 1.124, 10.276], [10.331, 5.324, 7.586], [3.32, 3.932, 10.477], [0.941, 5.01, 10.063], [8.712, 3.276, 9.28], [3.83, 3.997, 13.667], [3.7, 4.014, 5.907], [5.746, 8.58, 9.155], [8.817, 9.791, 19.155], [1.883, 7.102, 21.219], [5.381, 0.419, 22.747], [0.133, 0.732, 20.92], [5.38, 3.226, 22.685], [0.202, 5.149, 16.672], [8.884, 1.852, 21.214], [7.12, 8.656, 18.525], [1.693, 0.433, 15.055], [1.881, 0.419, 22.742], [3.723, 3.444, 18.707], [8.454, 6.077, 14.96], [5.384, 8.479, 22.693], [5.384, 7.103, 21.224], [6.891, 6.934, 17.043], [5.521, 9.777, 18.528], [3.634, 9.768, 22.318], [1.862, 7.664, 18.874], [0.134, 9.77, 22.316], [5.003, 4.541, 15.918], [3.632, 0.733, 20.927], [8.883, 5.667, 22.744], [5.378, 5.665, 22.747], [7.137, 8.511, 20.742], [1.911, 1.358, 17.034], [0.132, 5.985, 20.925], [8.972, 0.606, 17.613], [5.336, 7.292, 19.108], [1.881, 5.666, 22.74], [3.632, 5.986, 20.924], [1.879, 3.226, 22.68], [7.132, 5.987, 20.932], [7.869, 9.588, 16.89], [3.626, 3.256, 20.73], [0.13, 4.515, 22.309], [8.234, 4.45, 17.377], [0.132, 8.506, 20.739], [10.485, 7.573, 16.988], [9.616, 3.642, 16.032], [3.629, 4.516, 22.311], [5.381, 1.852, 21.218], [8.668, 1.994, 19.074], [5.202, 9.986, 12.142], [7.134, 9.769, 22.323], [5.393, 2.07, 19.126], [1.881, 1.851, 21.211], [8.867, 6.393, 17.047], [1.886, 8.477, 22.688], [8.881, 3.228, 22.683], [0.128, 3.257, 20.726], [1.867, 6.515, 16.779], [5.084, 6.042, 17.458], [10.515, 8.664, 18.679], [0.413, 10.349, 17.699], [7.131, 3.26, 20.732], [7.133, 0.737, 20.933], [8.884, 8.478, 22.696], [3.064, 5.158, 17.836], [7.316, 1.89, 16.848], [7.131, 4.517, 22.316], [7.058, 3.111, 18.603], [3.773, 8.776, 18.595], [1.852, 8.228, 15.603], [8.887, 0.42, 22.744], [6.956, 1.853, 14.847], [2.075, 2.229, 18.875], [5.566, 4.555, 18.692], [6.621, 1.912, 12.719], [10.354, 2.002, 16.657], [3.641, 8.51, 20.737], [3.999, 2.383, 17.026], [8.884, 7.105, 21.224], [4.564, 2.358, 12.992], [7.413, 0.869, 9.41], [4.964, 2.042, 14.787], [9.668, 6.222, 12.258], [3.082, 10.354, 17.646], [10.124, 9.133, 13.76], [10.261, 4.035, 14.082], [2.607, 5.932, 14.88], [8.859, 7.209, 18.955], [8.884, 5.11, 13.404], [9.438, 6.013, 10.484], [6.794, 4.97, 15.452], [1.465, 9.334, 14.307], [1.594, 3.764, 14.086], [3.787, 7.51, 17.011], [4.864, 0.817, 17.777]]}, "run_times": ["melt and quench of 2 cells with the learned potential PET-MAD, 64 runs (160 atoms): 2,686 to 5,239 s each on 4 vCPUs (AMD EPYC, Intel Xeon).", "r²SCAN relaxation, 127 runs (160 atoms): 99 to 911 s each on 16 vCPUs (AMD EPYC, Intel Xeon).", "HSE06 single point, 3 runs (160 atoms): 622 to 738 s each on 16 vCPUs (Intel Xeon)."]}